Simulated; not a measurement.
{"material": "amorphous Si₃₄Ge₂₇Te₃₉", "family": "selector and phase-change alloys", "design": {"base": "Te", "second": "Ge", "second_percent": 27, "third": "Si", "third_percent": 34, "fourth": null, "fourth_percent": 0}, "nominal_atomic_percent": {"Ge": 27.0, "Si": 34.0, "Te": 39.0}, "method": "One cell of this glass, which learned potentials quenched from the melt and DFT then relaxed. One cell's values scatter about the glass's. The melts were cooled under a load, which was chosen to bring six trial glasses near their measured densities. So fast a quench leaves more disorder than a real glass has, and the composition may really crystallise or unmix. The cells were relaxed in r²SCAN+rVV10 at one k-point, without spin, first by VASP and then more tightly by our DFT code, which moved this cell's atoms by up to 0.02 Å. The density, the neighbours, the spectrum and HSE06's levels are our DFT code's, of the cells as it left them. The moduli, the formation energy and any dielectric constant are VASP's, of the cells as VASP had left them. A cell counts as relaxed if no force is over 0.15 eV/Å. A learned potential proposes how the ions follow a strain or a field, and directions in which it slides are pinned. That can leave one cell's modulus a fifth too high. The moduli are Voigt's averages, an upper bound. Neighbours are counted within 0.4 Å of the sum of their covalent radii but not across four-membered rings, and their means are over the atoms. The mean bond length averages each kind of bond's median. The formation energy is from the elements' crystals and molecules, whose runs had their own cutoff and k-meshes, with no correction. The electrons' responses are plain r²SCAN's. The spectrum is our DFT code's, of independent electrons on a 2×2×2 mesh, with the empty bands raised by HSE06's shift. Tauc's line is fitted where α is 100,000 to 400,000 per cm. The index is at 1550 nm, from that spectrum alone. The index leaves out the defects' absorption, below the Tauc gap or under 0.25 eV in r²SCAN. From that cut up to the foot of the range of Tauc's fit, or to 0.2 eV above the cut if that is higher, ε₂ is capped by a curve of Tauc's form, (1 − cut/E)², which is scaled to meet the spectrum there, so that ε₂ falls to zero with no step. That shape is a choice. The cut, and the share of ε₂ that the cap keeps, are the whole glass's. A nearly gapless cell's index can be a fifth from the others'. In plain r²SCAN this cell's gap is 0.33 eV at Γ, but 0.01 eV on the spectrum's mesh, so a gap at Γ overstates its band gap.", "check_against_measurements": {"summary": "Against measurements on chalcogenide films and glasses, this method's mean error, and its root-mean-square error in a change, were: density 3% low and 4% (32 cases, and 1 with no value); Young's modulus 14% low and 20% (32 cases); index 7% high and 11% (18 cases); dielectric constant κ 4% high and 24% (8 cases, and 2 with no value); Tauc gap 22% low and 29% (27 cases). Over amorphous materials of all sorts, they were 1% high and 2% for 50 bond lengths, and 1% high and 13% for 53 coordination numbers. Between like materials the Tauc gap did no better than predicting no change. There were too few cases to judge dielectric constant κ. No formation energy or thermal conductivity was compared. The check didn't have the cap on the spectrum, or our DFT code's relaxation, spectra and levels, so the errors with those are untested.", "properties": {"density": {"bar": "met", "least_change_taken_as_resolved": "10%"}, "Young's modulus": {"bar": "missed, with an error in a change of 20%, against a bar of 13% and 44% for predicting no change", "least_change_taken_as_resolved": "22%"}, "refractive index": {"bar": "missed, with an error in a change of 11%, against a bar of 3.5% and 22% for predicting no change", "least_change_taken_as_resolved": "13%"}, "mean bond length": {"bar": "missed, with an error in a change of 2.7% among films, against a bar of 2% and 22% for predicting no change", "least_change_taken_as_resolved": "4%"}, "mean coordination number": {"bar": "missed, with an error in a change of 13% (15% among films), against a bar of 10% and 69% for predicting no change", "least_change_taken_as_resolved": "17%"}}, "failed": {"Tauc gap, between like materials": "an error in a change of 29%, against a bar of 9% and 24% for predicting no change"}}, "atoms_in_the_cell": {"Ge": 27, "Si": 34, "Te": 39}, "density_g_per_cm3": 4.583, "youngs_modulus_gpa": null, "mean_coordination": 3.24, "mean_bond_length_angstrom": 2.521, "formation_energy_ev_per_atom": 0.087, "refractive_index": 3.875, "tauc_gap_ev": 0.697, "bulk_modulus_gpa": null, "shear_modulus_gpa": null, "hse06_gap_between_levels_at_gamma_ev": 0.482, "failures": ["It gave no response to a field. As VASP had left it, its gap in r²SCAN is under 0.25 eV, which is too narrow for a finite field."], "structure_from_the_learned_potential": {"cubic_cell_side_angstrom": 14.228, "positions_angstrom": {"Ge": [[8.476, 6.411, 9.152], [13.192, 2.314, 9.491], [2.68, 3.988, 12.202], [5.693, 11.656, 10.345], [12.135, 1.503, 5.775], [6.813, 9.82, 11.564], [12.391, 0.049, 2.311], [10.934, 14.189, 4.292], [12.165, 4.494, 10.372], [1.699, 4.199, 0.388], [13.202, 0.438, 11.146], [12.914, 9.017, 4.795], [11.545, 2.826, 13.992], [0.634, 2.994, 7.685], [8.726, 3.018, 7.907], [2.254, 14.15, 1.557], [6.761, 8.106, 9.798], [0.968, 2.147, 1.574], [4.483, 4.556, 5.418], [9.095, 10.514, 12.402], [5.821, 8.062, 3.066], [10.349, 6.645, 7.507], [13.532, 4.895, 6.818], [4.015, 10.401, 0.132], [4.111, 6.888, 13.652], [2.848, 1.87, 10.809], [4.537, 6.954, 9.885]], "Si": [[2.691, 5.842, 8.786], [12.689, 5.939, 2.097], [0.738, 6.009, 5.311], [12.435, 6.155, 8.576], [11.873, 3.86, 5.469], [4.708, 10.894, 8.301], [4.612, 12.979, 12.035], [2.673, 5.543, 2.143], [10.903, 8.606, 6.183], [10.345, 11.966, 5.031], [5.622, 8.834, 13.43], [11.426, 0.684, 12.87], [2.303, 12.641, 12.044], [2.32, 4.627, 4.295], [10.511, 6.445, 13.208], [7.37, 12.946, 9.176], [9.829, 4.597, 6.326], [7.061, 13.156, 6.712], [1.776, 2.426, 3.806], [12.232, 4.852, 12.816], [9.589, 3.434, 2.935], [2.545, 10.238, 9.014], [13.946, 5.527, 0.102], [1.062, 9.042, 7.655], [1.608, 7.666, 2.01], [9.317, 3.353, 0.608], [8.976, 1.237, 3.761], [2.048, 7.09, 6.894], [12.831, 2.347, 1.737], [14.043, 7.275, 3.545], [11.884, 3.971, 3.149], [8.007, 1.535, 0.007], [1.555, 12.237, 9.895], [4.998, 0.985, 11.539]], "Te": [[10.938, 10.924, 7.235], [1.541, 11.158, 13.872], [5.174, 5.748, 1.686], [0.29, 13.081, 3.174], [13.352, 8.468, 9.219], [3.419, 9.476, 2.597], [13.26, 12.24, 10.12], [8.026, 14.063, 1.89], [11.351, 10.495, 3.166], [5.603, 2.179, 13.712], [4.604, 12.54, 6.366], [10.364, 8.186, 11.398], [5.377, 12.629, 0.172], [1.08, 5.464, 10.726], [8.27, 5.103, 4.343], [0.557, 10.574, 5.733], [3.016, 8.817, 11.056], [7.311, 1.37, 5.746], [2.592, 14.211, 8.782], [9.543, 8.278, 4.106], [11.284, 1.018, 8.171], [0.562, 1.1, 5.751], [6.708, 9.475, 7.594], [9.022, 0.697, 12.076], [8.278, 5.346, 13.737], [9.494, 4.236, 10.352], [7.29, 9.138, 1.072], [6.703, 4.892, 7.933], [5.091, 5.192, 11.777], [6.544, 1.161, 9.518], [10.994, 7.567, 1.166], [4.322, 7.215, 5.875], [1.194, 0.656, 12.629], [3.316, 3.541, 7.864], [11.917, 12.937, 0.118], [9.565, 12.084, 10.147], [3.832, 1.074, 3.554], [7.849, 11.706, 4.763], [0.516, 7.894, 13.949]]}}, "structure_relaxed_by_dft": {"cubic_cell_side_angstrom": 14.194, "positions_angstrom": {"Ge": [[8.517, 6.491, 9.103], [12.913, 2.292, 9.405], [2.661, 3.992, 12.094], [5.658, 11.654, 10.32], [12.076, 1.447, 5.84], [6.808, 9.859, 11.551], [12.338, 14.184, 2.335], [10.878, 14.149, 4.324], [12.068, 4.463, 10.358], [1.718, 4.101, 0.411], [13.011, 0.474, 11.078], [12.914, 8.972, 4.789], [11.495, 2.782, 13.972], [0.763, 2.924, 8.001], [8.65, 3.086, 7.909], [2.27, 14.052, 1.583], [6.814, 8.162, 9.792], [0.968, 2.059, 1.624], [4.618, 4.748, 5.284], [9.082, 10.558, 12.402], [5.838, 8.114, 3.025], [10.413, 6.617, 7.51], [13.592, 4.718, 6.887], [3.926, 10.321, 0.101], [4.159, 6.818, 13.516], [2.784, 1.804, 10.842], [4.639, 6.91, 9.751]], "Si": [[2.808, 5.77, 8.622], [12.687, 5.874, 2.108], [0.733, 5.909, 5.334], [12.481, 6.094, 8.556], [11.875, 3.805, 5.509], [4.716, 10.862, 8.264], [4.547, 12.937, 12.011], [2.681, 5.478, 2.168], [10.919, 8.544, 6.153], [10.276, 11.919, 5.001], [5.617, 8.82, 13.372], [11.323, 0.617, 12.875], [2.238, 12.586, 11.956], [2.356, 4.569, 4.319], [10.538, 6.446, 13.155], [7.325, 12.98, 9.179], [9.838, 4.597, 6.333], [7.036, 13.191, 6.704], [1.737, 2.374, 3.89], [12.225, 4.8, 12.78], [9.578, 3.456, 2.961], [2.562, 10.189, 8.955], [13.932, 5.432, 0.116], [1.036, 9.006, 7.649], [1.629, 7.597, 2.042], [9.282, 3.391, 0.635], [8.944, 1.257, 3.773], [2.042, 7.093, 6.833], [12.795, 2.276, 1.748], [14.032, 7.207, 3.575], [11.884, 3.91, 3.188], [7.943, 1.6, 0.031], [1.569, 12.235, 9.771], [4.938, 0.991, 11.595]], "Te": [[10.794, 10.85, 7.212], [1.457, 11.056, 13.723], [5.177, 5.781, 1.679], [0.268, 12.94, 3.115], [13.331, 8.434, 9.255], [3.376, 9.473, 2.597], [13.231, 12.351, 9.8], [8.018, 14.058, 1.871], [11.319, 10.432, 3.153], [5.516, 2.192, 13.779], [4.567, 12.538, 6.341], [10.368, 8.216, 11.376], [5.268, 12.564, 0.194], [1.133, 5.451, 10.559], [8.252, 5.139, 4.381], [0.498, 10.613, 5.799], [3.061, 8.752, 10.973], [7.238, 1.435, 5.72], [2.848, 14.184, 8.782], [9.577, 8.174, 4.052], [10.914, 1.048, 8.141], [0.54, 1.107, 5.924], [6.759, 9.515, 7.572], [8.921, 0.641, 12.097], [8.277, 5.424, 13.775], [9.417, 4.297, 10.351], [7.278, 9.224, 1.037], [6.671, 5.09, 7.886], [5.116, 5.08, 11.63], [6.505, 1.237, 9.572], [11.063, 7.557, 1.14], [4.241, 7.416, 5.719], [1.076, 0.621, 12.575], [3.607, 3.589, 7.6], [11.823, 12.842, 0.152], [9.531, 12.092, 10.145], [3.808, 1.003, 3.588], [7.765, 11.715, 4.733], [0.594, 7.776, 13.906]]}}, "structure_as_vasp_had_left_it": {"cubic_cell_side_angstrom": 14.199, "positions_angstrom": {"Ge": [[8.523, 6.491, 9.112], [12.927, 2.291, 9.415], [2.665, 3.993, 12.102], [5.66, 11.658, 10.324], [12.079, 1.45, 5.838], [6.814, 9.865, 11.561], [12.342, 14.187, 2.332], [10.88, 14.153, 4.322], [12.081, 4.466, 10.363], [1.724, 4.105, 0.416], [13.015, 0.466, 11.084], [12.922, 8.977, 4.794], [11.498, 2.782, 13.974], [0.763, 2.917, 7.994], [8.654, 3.081, 7.912], [2.277, 14.049, 1.582], [6.82, 8.166, 9.799], [0.971, 2.057, 1.622], [4.624, 4.746, 5.293], [9.091, 10.567, 12.416], [5.84, 8.125, 3.037], [10.417, 6.62, 7.513], [13.597, 4.719, 6.886], [3.922, 10.325, 0.101], [4.159, 6.818, 13.522], [2.779, 1.813, 10.827], [4.643, 6.911, 9.751]], "Si": [[2.803, 5.775, 8.627], [12.69, 5.878, 2.11], [0.737, 5.911, 5.332], [12.489, 6.099, 8.56], [11.876, 3.809, 5.503], [4.715, 10.863, 8.266], [4.54, 12.944, 12.012], [2.683, 5.483, 2.177], [10.922, 8.552, 6.155], [10.28, 11.92, 4.997], [5.62, 8.824, 13.383], [11.322, 0.613, 12.878], [2.235, 12.589, 11.958], [2.358, 4.568, 4.323], [10.547, 6.448, 13.161], [7.328, 12.985, 9.18], [9.843, 4.598, 6.332], [7.038, 13.191, 6.704], [1.74, 2.375, 3.892], [12.233, 4.804, 12.788], [9.579, 3.456, 2.958], [2.562, 10.19, 8.96], [13.936, 5.433, 0.122], [1.038, 9.008, 7.652], [1.628, 7.599, 2.048], [9.281, 3.393, 0.633], [8.944, 1.26, 3.771], [2.039, 7.094, 6.835], [12.798, 2.277, 1.748], [14.036, 7.207, 3.578], [11.884, 3.913, 3.184], [7.941, 1.604, 0.029], [1.566, 12.231, 9.775], [4.931, 0.991, 11.592]], "Te": [[10.798, 10.861, 7.214], [1.446, 11.062, 13.728], [5.182, 5.783, 1.689], [0.267, 12.937, 3.118], [13.335, 8.442, 9.259], [3.368, 9.483, 2.604], [13.232, 12.347, 9.8], [8.012, 14.065, 1.87], [11.332, 10.437, 3.148], [5.512, 2.194, 13.781], [4.568, 12.535, 6.336], [10.379, 8.219, 11.38], [5.261, 12.576, 0.195], [1.13, 5.457, 10.568], [8.253, 5.139, 4.38], [0.504, 10.622, 5.805], [3.064, 8.756, 10.982], [7.239, 1.436, 5.721], [2.847, 14.174, 8.774], [9.588, 8.17, 4.049], [10.92, 1.05, 8.145], [0.542, 1.098, 5.919], [6.765, 9.521, 7.574], [8.918, 0.64, 12.098], [8.282, 5.433, 13.782], [9.424, 4.293, 10.36], [7.283, 9.235, 1.042], [6.672, 5.095, 7.886], [5.127, 5.08, 11.631], [6.506, 1.239, 9.571], [11.072, 7.568, 1.138], [4.242, 7.422, 5.727], [1.08, 0.624, 12.578], [3.598, 3.586, 7.615], [11.817, 12.84, 0.151], [9.537, 12.099, 10.147], [3.815, 1.007, 3.59], [7.767, 11.717, 4.727], [0.594, 7.779, 13.913]]}}, "notes_on_the_results": {"why_null": "Values of youngs_modulus_gpa, bulk_modulus_gpa and shear_modulus_gpa that aren't known to be sound are left out."}, "run_times": ["melt and quench on a learned NEP in LAMMPS, and an anneal on PET-MAD-S 1.6, 6 runs (100 atoms): 1,394 to 1,851 s each on 4 vCPUs (AMD EPYC).", "r²SCAN+rVV10 relaxation in our DFT code, 6 runs (100 atoms): 51 to 126 s each on 8 vCPUs (AMD EPYC, Intel Xeon).", "r²SCAN optical spectrum and HSE06 levels in our DFT code, 6 runs (100 atoms): 83 to 132 s each on 16 vCPUs (AMD EPYC, Intel Xeon)."]}